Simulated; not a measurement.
{"material": "amorphous Sb₃₁As₁₉Se₅₀", "family": "infrared chalcogenide glasses", "design": {"base": "Se", "second": "As", "second_percent": 19, "third": "Sb", "third_percent": 31, "fourth": null, "fourth_percent": 0}, "nominal_atomic_percent": {"As": 19.0, "Sb": 31.0, "Se": 50.0}, "method": "One cell of this glass, which learned potentials quenched from the melt and DFT then relaxed. One cell's values scatter about the glass's. The melts were cooled under a load, which was chosen to bring six trial glasses near their measured densities. So fast a quench leaves more disorder than a real glass has, and the composition may really crystallise or unmix. VASP then calculated the cells in r²SCAN+rVV10 at one k-point, without spin. A cell counts as relaxed if no force is over 0.15 eV/Å. A learned potential proposes how the ions follow a strain or a field, and directions in which it slides are pinned. That can leave one cell's modulus a fifth too high. The moduli are Voigt's averages, an upper bound. Neighbours are counted within 0.4 Å of the sum of their covalent radii but not across four-membered rings, and their means are over the atoms. The mean bond length averages each kind of bond's median. The formation energy is from the elements' crystals and molecules, whose runs had their own cutoff and k-meshes, with no correction. The electrons' responses are plain r²SCAN's. The spectrum is of independent electrons on a finer mesh, with the empty bands raised by HSE06's shift. Tauc's line is fitted where α is 100,000 to 400,000 per cm. The index is at 1550 nm, from that spectrum alone. The index leaves out the defects' absorption, below the Tauc gap or under 0.25 eV in r²SCAN. A nearly gapless cell's index can be a fifth from the others'.", "check_against_measurements": {"summary": "Against measurements on chalcogenide films and glasses, this method's mean error, and its root-mean-square error in a change, were: density 3% low and 4% (32 cases, and 1 with no value); Young's modulus 14% low and 20% (32 cases); index 7% high and 11% (18 cases); dielectric constant κ 4% high and 24% (8 cases, and 2 with no value); Tauc gap 22% low and 29% (27 cases). Over amorphous materials of all sorts, they were 1% high and 2% for 50 bond lengths, and 1% high and 13% for 53 coordination numbers. Between like materials the Tauc gap did no better than predicting no change. There were too few cases to judge dielectric constant κ. No formation energy or thermal conductivity was compared.", "properties": {"density": {"bar": "met", "least_change_taken_as_resolved": "10%"}, "Young's modulus": {"bar": "missed, with an error in a change of 20%, against a bar of 13% and 44% for predicting no change", "least_change_taken_as_resolved": "22%"}, "refractive index": {"bar": "missed, with an error in a change of 11%, against a bar of 3.5% and 22% for predicting no change", "least_change_taken_as_resolved": "13%"}, "mean bond length": {"bar": "missed, with an error in a change of 2.7% among films, against a bar of 2% and 22% for predicting no change", "least_change_taken_as_resolved": "4%"}, "mean coordination number": {"bar": "missed, with an error in a change of 13% (15% among films), against a bar of 10% and 69% for predicting no change", "least_change_taken_as_resolved": "17%"}}, "failed": {"Tauc gap, between like materials": "an error in a change of 29%, against a bar of 9% and 24% for predicting no change"}}, "atoms_in_the_cell": {"As": 19, "Sb": 31, "Se": 50}, "density_g_per_cm3": 5.083, "youngs_modulus_gpa": 19.166, "mean_coordination": 2.6, "mean_bond_length_angstrom": 2.597, "formation_energy_ev_per_atom": -0.113, "refractive_index": 3.344, "tauc_gap_ev": 1.194, "bulk_modulus_gpa": 17.786, "shear_modulus_gpa": 7.258, "hse06_gap_between_levels_at_gamma_ev": 1.502, "failures": ["It gave no response to a field. Its Born charges missed their sum rule by over 0.1 e an atom, as a stalled run's can, and it is left out."], "structure_from_the_learned_potential": {"cubic_cell_side_angstrom": 14.346, "positions_angstrom": {"As": [[10.13, 7.588, 12.79], [4.129, 1.157, 7.649], [9.186, 3.838, 10.942], [2.788, 9.147, 7.19], [0.255, 9.138, 5.283], [4.62, 5.889, 12.294], [12.753, 7.175, 0.1], [14.165, 7.829, 7.354], [1.001, 6.018, 6.15], [6.826, 6.523, 13.458], [2.428, 8.908, 9.652], [12.22, 0.168, 1.731], [8.474, 1.137, 13.212], [6.493, 13.387, 1.679], [7.186, 2.915, 12.052], [14.007, 5.213, 13.634], [7.108, 5.407, 3.102], [3.135, 6.534, 9.431], [3.226, 6.688, 6.939]], "Sb": [[12.87, 3.573, 1.085], [5.185, 2.961, 4.323], [10.709, 10.197, 13.262], [8.14, 1.126, 1.572], [5.996, 13.365, 4.337], [8.682, 11.318, 1.901], [9.697, 13.648, 5.617], [10.915, 2.767, 12.713], [3.172, 9.903, 1.424], [7.364, 3.317, 7.597], [11.989, 7.645, 10.791], [1.219, 14.079, 0.014], [0.874, 3.975, 7.868], [6.727, 13.133, 8.266], [5.482, 9.734, 4.414], [4.694, 6.178, 2.29], [8.96, 6.367, 8.942], [4.304, 0.518, 1.173], [14.287, 11.34, 8.633], [0.623, 13.738, 4.145], [7.379, 6.858, 5.333], [5.112, 9.593, 12.656], [10.638, 9.713, 7.49], [11.908, 5.046, 4.201], [8.464, 7.414, 1.817], [13.826, 0.68, 10.249], [12.341, 1.665, 6.413], [3.283, 2.655, 12.106], [0.308, 7.736, 2.009], [2.966, 13.114, 10.172], [8.82, 13.091, 11.81]], "Se": [[8.006, 7.641, 11.596], [12.524, 13.047, 3.619], [10.816, 9.768, 1.48], [5.753, 2.616, 1.589], [3.687, 11.477, 13.707], [6.612, 12.284, 10.694], [9.286, 13.121, 8.179], [2.242, 12.315, 7.807], [12.878, 8.225, 3.821], [12.685, 4.65, 11.73], [3.913, 0.666, 4.306], [12.599, 3.902, 7.755], [9.103, 5.198, 6.42], [8.153, 11.131, 13.405], [6.088, 1.216, 9.164], [7.889, 4.432, 13.808], [9.447, 2.479, 8.988], [6.58, 5.343, 9.081], [11.45, 10.137, 9.94], [10.119, 13.539, 0.966], [13.452, 11.091, 6.113], [0.487, 1.495, 5.711], [1.088, 5.448, 10.046], [11.811, 7.356, 7.118], [0.894, 1.993, 13.035], [3.715, 7.88, 4.042], [0.813, 1.139, 2.204], [13.134, 13.266, 14.235], [11.488, 0.652, 11.314], [11.182, 2.525, 4.249], [3.683, 4.486, 13.966], [8.791, 11.421, 4.743], [3.28, 7.758, 13.015], [8.263, 8.696, 7.998], [12.758, 13.433, 8.446], [13.512, 8.697, 12.673], [4.545, 9.936, 10.134], [10.849, 5.124, 1.804], [4.108, 3.419, 7.039], [3.212, 4.383, 3.49], [14.231, 4.639, 3.033], [6.658, 9.279, 1.537], [5.04, 9.9, 7.006], [4.656, 0.596, 12.855], [2.458, 1.257, 9.394], [0.639, 10.317, 1.44], [7.695, 0.923, 5.136], [9.361, 8.048, 4.194], [3.718, 11.495, 3.475], [0.625, 12.875, 11.368]]}}, "structure_relaxed_by_dft": {"cubic_cell_side_angstrom": 14.404, "positions_angstrom": {"As": [[10.127, 7.627, 12.828], [4.145, 1.275, 7.745], [9.246, 3.811, 11.01], [2.849, 9.25, 7.11], [0.293, 9.17, 5.312], [4.611, 5.832, 12.346], [12.809, 7.191, 0.111], [14.223, 7.852, 7.4], [1.01, 6.067, 6.158], [6.802, 6.556, 13.482], [2.27, 8.971, 9.563], [12.31, 0.2, 1.721], [8.569, 1.122, 13.342], [6.473, 13.427, 1.743], [7.24, 2.868, 12.157], [14.15, 5.295, 13.643], [7.147, 5.378, 3.183], [3.144, 6.644, 9.465], [3.232, 6.757, 6.967]], "Sb": [[13.07, 3.618, 1.065], [5.234, 3.023, 4.363], [10.713, 10.215, 13.392], [8.172, 1.123, 1.637], [5.987, 13.435, 4.414], [8.57, 11.295, 1.96], [9.692, 13.53, 5.567], [11.029, 2.748, 12.77], [3.202, 9.918, 1.44], [7.457, 3.293, 7.666], [12.038, 7.744, 10.876], [1.175, 14.133, 14.299], [0.866, 4.025, 7.896], [6.722, 13.288, 8.309], [5.565, 9.623, 4.48], [4.749, 6.167, 2.32], [9.078, 6.34, 8.999], [4.277, 0.552, 1.273], [14.346, 11.426, 8.61], [0.725, 13.875, 4.128], [7.457, 6.83, 5.399], [4.999, 9.625, 12.602], [10.716, 9.767, 7.565], [11.944, 5.081, 4.128], [8.596, 7.366, 1.844], [13.892, 0.665, 10.235], [12.336, 1.682, 6.322], [3.337, 2.661, 12.188], [0.329, 7.783, 1.994], [2.997, 13.214, 10.125], [8.817, 13.125, 11.928]], "Se": [[8.009, 7.667, 11.617], [12.726, 13.09, 3.558], [10.728, 9.718, 1.564], [5.781, 2.617, 1.617], [3.674, 11.509, 13.817], [6.661, 12.336, 10.708], [9.289, 13.143, 8.148], [2.202, 12.48, 7.761], [12.966, 8.296, 3.838], [12.724, 4.681, 11.778], [3.945, 0.75, 4.398], [12.634, 3.977, 7.572], [9.208, 5.165, 6.507], [8.129, 11.141, 13.485], [6.123, 1.3, 9.277], [7.909, 4.484, 13.882], [9.497, 2.369, 9.097], [6.677, 5.323, 9.144], [11.509, 10.229, 10.024], [10.144, 13.55, 1.312], [13.504, 11.131, 6.083], [0.464, 1.512, 5.747], [1.098, 5.522, 10.072], [11.862, 7.405, 7.121], [0.894, 2.02, 13.018], [3.719, 7.86, 4.055], [0.837, 1.162, 2.115], [13.118, 13.376, 14.212], [11.545, 0.669, 11.286], [11.255, 2.534, 4.126], [3.697, 4.494, 14.088], [8.503, 11.378, 4.803], [3.242, 7.727, 12.967], [8.366, 8.672, 8.045], [12.776, 13.496, 8.45], [13.505, 8.834, 12.796], [4.231, 10.226, 10.189], [10.939, 5.093, 1.686], [4.095, 3.53, 7.064], [3.226, 4.371, 3.483], [14.33, 4.719, 3.077], [6.746, 9.245, 1.584], [5.156, 9.859, 7.059], [4.646, 0.599, 13.004], [2.457, 1.37, 9.455], [0.657, 10.361, 1.449], [7.783, 0.896, 5.171], [9.493, 7.941, 4.223], [3.849, 11.453, 3.514], [0.679, 12.908, 11.346]]}}, "run_times": ["melt and quench on a learned NEP in LAMMPS, and an anneal on PET-MAD-S 1.6, 6 runs (100 atoms): 1,174 to 1,238 s each on 4 vCPUs (AMD EPYC).", "r²SCAN+rVV10 relaxation in VASP, 6 runs (100 atoms): 496 to 971 s each on 16 vCPUs (AMD EPYC, Intel Xeon).", "r²SCAN response to a field in VASP, with no result: 7,805 s on 16 vCPUs (AMD EPYC).", "r²SCAN+rVV10 elastic constants in VASP, 6 runs (100 atoms): 803 to 1,660 s each on 16 vCPUs (AMD EPYC, Intel Xeon).", "HSE06 levels in VASP, 4 runs (100 atoms): 184 to 259 s each on 16 vCPUs (AMD EPYC, Intel Xeon).", "r²SCAN optical spectrum in VASP, 4 runs (100 atoms): 326 to 709 s each on 16 vCPUs (AMD EPYC, Intel Xeon).", "r²SCAN response to a field in VASP, 3 runs (100 atoms): 2,369 to 5,423 s each on 16 vCPUs (AMD EPYC).", "r²SCAN+rVV10 force constants in VASP, 2 runs (100 atoms): 529 to 583 s each on 16 vCPUs (AMD EPYC)."]}